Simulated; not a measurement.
{"formula": "HgZn2Se3", "space_group": "Cc", "property": "Bader charges", "method": {"name": "r²SCAN+rVV10, with Bader's analysis of the density", "program": "our DFT code", "known_error": "In our tests on over 100 crystals, our DFT code's and VASP's mean charges of an element differed by 0.01 e in the median, and by about 0.3 e at most, in perchlorates, where our DFT code's match a calculation with all the electrons."}, "notes": ["Sites are numbered by element in the order of the structure's list, and are given only where an element's atoms differ by 0.05 e or more.", "A Bader charge is not an oxidation state: in a salt it's usually smaller, and in an alloy it also counts how the atoms share the space.", "Our own script averages the atoms' charges, and gives any maximum of the density on a bond between two like atoms of a non-metal or metalloid to those atoms.", "The values leave out spin–orbit coupling.", "The remaining notes are on the crystal's structure and ground state.", "Without spin–orbit coupling, a narrow gap in r²SCAN+rVV10 of a compound of Sb, Te, Hg or Tl can be too wide as well as too narrow.", "With spin–orbit coupling a gap in r²SCAN+rVV10 is usually too narrow, so it needn't be nearer the real one than the gap without."], "values": {"mean_charges_e": {"Hg": 0.43, "Zn": 0.83, "Se": -0.7}, "charges_of_unlike_sites_e": {"Se1": -0.72, "Se2": -0.73, "Se3": -0.64}, "mean_basin_volumes_Å3": {"Hg": 26.0, "Zn": 14.7, "Se": 30.3}}, "structure": {"cell": {"a": 7.094, "b": 12.336, "c": 7.075, "beta": 109.1}, "sites": [["Hg", "4a", 0, 0.0876, 0], ["Zn", "4a", 0.0022, 0.4171, 0.0033], ["Zn", "4a", 0.003, 0.2545, 0.5048], ["Se", "4a", 0.1053, 0.4183, 0.3695], ["Se", "4a", 0.1374, 0.263, 0.8719], ["Se", "4a", 0.1402, 0.0945, 0.3959]], "relaxed_in": "r²SCAN+rVV10", "starting_structure": "a calculated one from the Alexandria database"}, "ground_state": {"method": "r²SCAN+rVV10", "program": "our DFT code", "energy_above_hull_meV_per_atom": 15, "magnetic_order": "none"}, "run_times": {"this_property": ["Our DFT code, r²SCAN+rVV10 single point with Bader charges (12 atoms, 135 k-points): 21 s on 16 vCPUs (AMD EPYC)."]}}